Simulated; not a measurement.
{"formula": "TaBr4F6", "space_group": "P2_1/c", "property": "electric field gradients and quadrupole couplings", "method": {"name": "r²SCAN+rVV10", "program": "dft", "known_error": "In our tests on 74 crystals, none a known magnet or with a U, 83 quadrupole couplings lay typically 10% from the measured ones, but small ones can be far off, and in four salts with nearly degenerate d orbitals Fe's Mössbauer splittings were mostly 1.6 to 3 times too large."}, "notes": ["The gradients are for atoms at rest. Vzz is the tensor's principal value of largest size. A coupling is the size of eQVzz/h, for the isotope's tabulated quadrupole moment Q (Stone, IAEA, INDC(NDS)-0833, 2021). A site's number counts its element's sites in the structure's order.", "Spin–orbit coupling is left out, which can move the gradients at and beside Ta. In our tests it moved some heavy elements' by next to nothing, and Bi's in Bi₂Se₃ by over half.", "The gradients are those of the magnetic state, whose order, uneven filling of the orbitals or slight distortion can give a site a gradient or an asymmetry that the structure's symmetry forbids. Where it makes a site's atoms differ, the largest is given. An NQR line leaves out the hyperfine field of that order, which would split it.", "The remaining notes are on the crystal's structure and ground state.", "With spin–orbit coupling a gap in r²SCAN+rVV10 is usually too narrow, so it needn't be nearer the real one than the gap without.", "r²SCAN+rVV10 can choose the wrong magnetic order, or give one to a crystal that really has none."], "caution": "The crystal's structure or ground state is in some doubt; see the notes after the results.", "values": {"sites": {"Ta": {"Vzz_1e21_V_per_m2": -12.8, "asymmetry": 0.5, "isotope": "181Ta", "quadrupole_coupling_size_MHz": 979, "highest_NQR_line_MHz": 204}, "Br1": {"Vzz_1e21_V_per_m2": 92.3, "asymmetry": 0.45, "Vzz_axis": "towards a neighbouring Br", "isotope": "79Br", "quadrupole_coupling_size_MHz": 689, "highest_NQR_line_MHz": 356}, "Br2": {"Vzz_1e21_V_per_m2": 98.8, "asymmetry": 0.43, "Vzz_axis": "towards a neighbouring Br", "isotope": "79Br", "quadrupole_coupling_size_MHz": 738, "highest_NQR_line_MHz": 380}, "F1": {"Vzz_1e21_V_per_m2": 3.84, "asymmetry": 0.3}, "F2": {"Vzz_1e21_V_per_m2": 4.91, "asymmetry": 0.24}, "F3": {"Vzz_1e21_V_per_m2": 3.12, "asymmetry": 0.19}}}, "structure": {"cell": {"a": 5.216, "b": 10.914, "c": 7.671, "beta": 86.37}, "sites": [["Ta", "2a", 0, 0, 0], ["Br", "4e", 0.236, 0.1288, 0.4456], ["Br", "4e", 0.4545, 0.6496, 0.8643], ["F", "4e", 0.1379, 0.5757, 0.2893], ["F", "4e", 0.1105, 0.6358, 0.6355], ["F", "4e", 0.3118, 0.0834, 1.0309]], "relaxed_in": "r²SCAN+rVV10", "starting_structure": "a guess, made by putting other elements into another crystal's structure, and relaxing or resizing it with learned potentials"}, "ground_state": {"method": "r²SCAN+rVV10", "program": "dft", "energy_above_hull_meV_per_atom": 0, "magnetic_order": "ferromagnetic", "kind_of_order_is_decided_in_this_method": false}, "notes_on_the_results": {"notes": ["By Löwdin's projections, Br1's p orbital along the axis of Vzz holds 1.08 electrons, and the two across it 1.86 each on average; Br2's p orbital along the axis of Vzz holds 1.04 electrons, and the two across it 1.87 each on average. These counts move charge from anions to cations, so they compare only between sites with like neighbours, and to about 0.03 electron. In our tests such counts followed large changes of a gradient, but not always those of about 10%.", "The remaining notes are on the crystal's structure and ground state.", "The magnetic order is undecided, since the lowest states are too close to rank with confidence.", "The gap depends on the order: in r²SCAN+rVV10 and on the same k-points, another state, with opposed spins and no net moment, has a gap that is 0.09 eV wider.", "In r²SCAN+rVV10, a gap as narrow as this crystal's is often half the real one, or less."]}, "run_times": {"this_property": ["r²SCAN+rVV10 single point with electric field gradients (22 atoms, 108 k-points, spin-polarised): 19 s on 16 vCPUs (AMD EPYC).", "r²SCAN+rVV10 single point (22 atoms, 108 k-points, spin-polarised): 29 s on 16 vCPUs (AMD EPYC).", "Together these used 13 vCPU-minutes."]}}